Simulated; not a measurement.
{"title": "The residual resistivity of NiAl (CsCl type) with Ta on sites of Al, 6.1 for each 100 of all its sites, which is 12% of its Al sites", "composition, at.%": {"Ni": 50.0, "Al": 43.9, "Ta": 6.1}, "the perfect crystal": "NiAl (CsCl type), Pm-3m (221)", "series": ["The residual resistivity of NiAl (CsCl type) with Ta on sites of Al", "The residual resistivity of NiAl (CsCl type) with defects, about 6 for each 100 of all the crystal's sites", "The residual resistivity of aluminides with Ta on sites of Al, about 6 for each 100 of all the crystal's sites"], "method": "The Kubo–Greenwood formula, summed by our own script on the levels and velocities of plane-wave PAW DFT in VASP 6.6.1, in PBEsol, r²SCAN and LDA, all on structures that PBEsol relaxed at 400 eV on 2×2×2 k-points. Each method has one self-consistent run on each cell, on 8 other inequivalent k-points, at 400 eV, with a Gaussian smearing of 0.1 eV and the PBE PAW datasets Al, Ni and Ta. The moments are collinear and began parallel, but were free to turn over, and no other magnetic order was tried. Each spin's resistivity is fitted alone, and the two are combined in parallel, as if no spin flipped. PBEsol comes first, since r²SCAN tends to overestimate metals' moments. Since weak moments are easily lost, each run's charge first settled without spin, and moments of 0.4 μB on each Ni then had 20 steps of plain mixing, before Pulay's. The atoms' relaxation lacked that care, and may have had smaller moments or none. The perfect crystal was run without spin. A periodic cell conducts perfectly by itself, so each one's conductivity, as a mean over directions, was summed with an added scattering rate η of 0.1 to 0.5 eV (a Lorentzian's half width), and fitted to 1/(ρ + aη) + cη. The result is the cells' mean ρ, and the extrapolation is our own. The atoms are at rest, so it leaves out phonons, as well as grain boundaries, surfaces, spin–orbit coupling and localisation beyond the cell.", "structures found by": "Three supercells of different shapes each had 106 Ni and 106 Al sites. In each, 13 random Al atoms were replaced by Ta. Each cell was shaken and relaxed on the learned potential PET-MAD, and PBEsol then relaxed its atoms and its cell. The disorder is frozen in, and wasn't annealed. We didn't calculate whether the crystal would hold so much, or would hold it in this form, so a real film may instead have other defects, clusters or a second phase.", "our tests": "We compared about 680 of our results with about 3 defects for each 100 sites, in PBEsol, with the dilute limit by another method and program, which they needn't match exactly. In hosts with ample carriers, about 530 defects with no spin gave a median of 0.99 times that limit, with four fifths between 0.78 and 1.22 times, and all between 0.3 and 2.5. Another 70 weak scatterers, whose limit is under 5 µΩ·cm, gave 0.8 to 2.3 times, and 34 that were run with spin 0.2 to 1.9. In semimetals and other hosts with few carriers, 46 gave 0.1 to 3.3 times. That leaves out the cases that we call unresolved and ten whose guests lay in another place, and no larger amount was compared. The functionals share these errors, so their spread is no bound on them.", "lab check": "This method narrowly passed its lab check on crystals. r²SCAN (or PBEsol, for three with moments) was off by a factor of 1.32 on average, where our limit for passing is 1.35, against the measured residual resistivities of 21 crystals with 2 to 26% of vacancies or solutes. It gave 0.6 to 1.3 times the measured value, but 3.5 times for one nitride whose perfect crystal is unstable. It put in the right order all ten pairs that differ only in amount, and whose measured values differ by over 20%. None had interstitials or exchanged atoms, and none was of NiAl, TiN, Ru, Mo, Rh or Ir.", "doubts": ["Its moments began parallel, and its electrons' spins never flip. Unaligned moments or spin–orbit coupling could raise the value. r²SCAN tends to overestimate metals' moments."], "results": {"PBEsol": {"the residual resistivity, in µΩ·cm": 64.7, "the same from each cell alone, µΩ·cm": [64.3, 60.2, 69.5], "the same from η of 0.2 to 0.6 eV, µΩ·cm": 68.0, "the same for each spin alone, along the starting moments and against them, as a mean over the cells with spin, µΩ·cm": [130, 130], "the same for the perfect crystal, which should give zero, µΩ·cm": 0.3, "states at the Fermi level, per eV and atom": 0.44, "the perfect crystal's states there": 0.39, "mean and largest size of an atom's moment, μB": [0.0, 0.0], "each cell's net moment and the sum of its atoms' moments' sizes, μB": [[0.0, 0.0], [0.0, 0.0], [0.0, 0.0]]}, "r²SCAN": {"the residual resistivity, in µΩ·cm": 63.4, "the same from each cell alone, µΩ·cm": [62.9, 58.5, 68.8], "the same from η of 0.2 to 0.6 eV, µΩ·cm": 66.7, "the same for each spin alone, along the starting moments and against them, as a mean over the cells with spin, µΩ·cm": [130, 130], "the same for the perfect crystal, which should give zero, µΩ·cm": 0.3, "states at the Fermi level, per eV and atom": 0.42, "the perfect crystal's states there": 0.38, "mean and largest size of an atom's moment, μB": [0.0, 0.23], "each cell's net moment and the sum of its atoms' moments' sizes, μB": [[0.0, 0.0], [1.0, 1.8]]}, "LDA": {"the residual resistivity, in µΩ·cm": 65.7, "the same from each cell alone, µΩ·cm": [65.5, 61.2, 70.4], "the same from η of 0.2 to 0.6 eV, µΩ·cm": 68.9, "the same for each spin alone, along the starting moments and against them, as a mean over the cells with spin, µΩ·cm": [130, 130], "the same for the perfect crystal, which should give zero, µΩ·cm": 0.3, "states at the Fermi level, per eV and atom": 0.44, "the perfect crystal's states there": 0.39, "mean and largest size of an atom's moment, μB": [0.0, 0.0], "each cell's net moment and the sum of its atoms' moments' sizes, μB": [[0.0, 0.0], [0.0, 0.0], [0.0, 0.0]]}}, "the methods' range, as % of their mean": 4, "the resistivity over the number of defects for each 100 of all the sites, µΩ·cm": {"PBEsol": 11, "r²SCAN": 10, "LDA": 11}, "each element's rough share of the states at the Fermi level within the atoms' spheres, in PBEsol, %": {"Ni": 77, "Al": 6, "Ta": 17}, "the relaxed cells, in PBEsol": {"density, g/cm³": 7.19, "the perfect crystal's density, g/cm³": 6.1, "swelling over the perfect crystal with as many sites, % by volume (unsure by 0.5 points or more)": 3.5, "the largest principal strain of any cell against the perfect crystal, at equal volumes, % (unsure by up to 2 points)": 0.9, "rms move of the atoms from their sites, Å": 0.05, "shortest and typical distance from an atom of the first element to the nearest of the second, Å": {"Ta–Ta": [2.77, 3.67], "Ta–Al": [2.84, 2.88], "Ta–Ni": [2.47, 2.5], "Al–Al": [2.78, 2.85], "Al–Ni": [2.4, 2.48], "Ni–Ni": [2.68, 2.84]}}, "the first cell": {"vectors, Å": [[-0.005, -11.561, 5.779], [2.889, -5.776, -11.552], [14.471, 2.898, 2.891]], "atoms, Å": [["Al", 4.3, -10.08, -7.19], ["Al", 4.34, -15.89, -4.31], ["Al", 4.28, -13.01, -4.29], ["Al", 4.32, -13.0, -1.46], ["Al", 4.31, -10.09, -4.31], ["Al", 4.31, -10.09, -1.46], ["Al", 4.35, -10.14, 1.42], ["Al", 4.36, -10.13, 4.37], ["Al", 4.29, -7.24, -7.18], ["Al", 4.32, -7.21, -4.33], ["Al", 4.32, -7.21, -1.49], ["Al", 4.35, -7.2, 4.36], ["Al", 4.29, -4.36, -7.22], ["Al", 4.27, -4.35, -4.34], ["Al", 4.33, -4.34, -1.48], ["Al", 7.25, -10.11, -7.16], ["Al", 4.27, -13.01, 1.42], ["Al", 4.33, -1.47, -1.43], ["Al", 4.36, -1.42, 1.47], ["Al", 7.23, -15.94, -4.29], ["Al", 7.23, -13.01, -1.45], ["Al", 7.24, -10.07, -4.32], ["Al", 7.22, -10.1, -1.47], ["Al", 7.22, -10.08, 1.42], ["Al", 7.23, -10.16, 4.33], ["Al", 7.23, -7.22, -7.2], ["Al", 7.22, -7.24, -4.35], ["Al", 7.24, -7.2, -1.46], ["Al", 7.25, -7.21, 1.42], ["Al", 10.16, -13.0, -4.27], ["Al", 7.24, -4.34, -7.24], ["Al", 7.25, -4.32, -1.44], ["Al", 7.27, -4.33, 1.46], ["Al", 10.15, -10.08, -7.2], ["Al", 7.22, -1.46, -1.44], ["Al", 7.24, -1.46, 1.47], ["Al", 10.16, -7.23, -7.21], ["Al", 10.13, -4.36, -10.08], ["Al", 10.15, -13.02, -1.45], ["Al", 10.15, -10.08, -4.35], ["Al", 10.14, -10.1, 1.43], ["Al", 10.15, -7.21, -4.33], ["Al", 10.16, -7.18, -1.44], ["Al", 10.13, -7.21, 1.44], ["Al", 10.16, -7.18, 4.34], ["Al", 13.03, -13.0, -4.33], ["Al", 10.16, -4.34, -7.22], ["Al", 10.18, -4.35, -4.34], ["Al", 10.15, -4.36, -1.45], ["Al", 10.14, -4.32, 1.44], ["Al", 10.14, -4.33, 4.34], ["Al", 10.18, -1.44, -4.39], ["Al", 10.14, -1.45, 1.47], ["Al", 13.04, -7.22, -7.22], ["Al", 10.14, 1.42, 1.47], ["Al", 12.99, -13.01, -1.44], ["Al", 13.03, -10.08, -4.33], ["Al", 13.07, -10.08, -1.44], ["Al", 13.02, -10.09, 1.44], ["Al", 13.06, -10.1, 4.33], ["Al", 13.04, -7.21, -4.33], ["Al", 13.03, -7.2, -1.44], ["Al", 13.03, -7.19, 1.45], ["Al", 12.99, -7.21, 4.33], ["Al", 13.02, -7.21, 7.21], ["Al", 13.04, -4.35, -7.22], ["Al", 13.03, -4.35, -4.34], ["Al", 13.02, -4.33, -1.45], ["Al", 13.02, -4.32, 1.44], ["Al", 13.0, -4.32, 4.33], ["Al", 15.87, -10.09, -4.31], ["Al", 13.04, -1.45, -4.34], ["Al", 13.06, -1.44, -1.45], ["Al", 13.01, -1.45, 1.44], ["Al", 13.01, -1.44, 4.33], ["Al", 13.03, 1.45, 1.46], ["Al", 15.87, -4.37, -7.22], ["Al", 15.9, -10.07, -1.42], ["Al", 15.9, -10.1, 1.45], ["Al", 1.43, -13.03, 1.43], ["Al", 15.89, -7.22, -4.31], ["Al", 15.89, -7.21, -1.43], ["Al", 1.42, -10.09, -1.48], ["Al", 1.41, -10.15, 4.37], ["Al", 15.89, -4.33, -4.33], ["Al", 15.89, -4.32, -1.44], ["Al", 1.41, -7.21, -1.46], ["Al", 1.41, -7.19, 1.42], ["Al", 15.89, -1.45, -4.3], ["Al", 1.42, -4.33, -4.35], ["Al", 1.41, -4.34, -1.47], ["Al", 1.39, -4.36, 1.44], ["Al", 1.43, -1.44, -1.48], ["Ni", 17.31, -8.66, -5.75], ["Ni", 17.34, -2.9, -8.64], ["Ni", 2.86, -14.43, -5.76], ["Ni", 2.85, -14.46, -2.85], ["Ni", 2.87, -11.54, -5.76], ["Ni", 2.86, -11.53, -2.87], ["Ni", 2.87, -11.55, -0.03], ["Ni", 2.89, -11.56, 2.9], ["Ni", 2.84, -8.68, -8.64], ["Ni", 2.85, -8.66, -5.74], ["Ni", 2.86, -8.65, -2.91], ["Ni", 2.88, -8.65, -0.07], ["Ni", 2.91, -8.72, 2.95], ["Ni", 2.86, -5.8, -8.66], ["Ni", 2.84, -5.8, -5.76], ["Ni", 2.85, -5.78, -2.9], ["Ni", 2.88, -5.76, -0.04], ["Ni", 2.86, -5.71, 2.91], ["Ni", 2.86, -2.89, -5.8], ["Ni", 2.86, -2.9, -2.9], ["Ni", 2.85, -2.91, -0.05], ["Ni", 2.91, -0.04, 0.02], ["Ni", 5.77, -14.47, -5.76], ["Ni", 5.76, -14.45, -2.87], ["Ni", 5.73, -11.53, -5.72], ["Ni", 5.75, -11.54, -2.89], ["Ni", 5.76, -11.56, -0.03], ["Ni", 5.74, -11.59, 2.89], ["Ni", 5.77, -8.67, -8.6], ["Ni", 5.77, -8.66, -5.74], ["Ni", 5.77, -8.65, -2.9], ["Ni", 5.77, -8.64, -0.05], ["Ni", 5.8, -8.67, 2.91], ["Ni", 5.82, -8.69, 5.83], ["Ni", 5.76, -5.81, -8.62], ["Ni", 5.74, -5.78, -5.79], ["Ni", 5.77, -5.78, -2.9], ["Ni", 5.78, -5.77, 0.0], ["Ni", 5.83, -5.74, 2.88], ["Ni", 5.73, -2.92, -5.79], ["Ni", 5.74, -2.89, -2.93], ["Ni", 5.82, -2.9, 0.02], ["Ni", 5.8, -2.88, 2.92], ["Ni", 5.79, -0.03, 0.01], ["Ni", 8.7, -14.47, -2.89], ["Ni", 8.71, -11.56, -5.72], ["Ni", 8.69, -11.53, -2.88], ["Ni", 8.68, -11.54, -0.04], ["Ni", 8.7, -11.59, 2.88], ["Ni", 8.7, -8.63, -5.77], ["Ni", 8.7, -8.63, -2.89], ["Ni", 8.68, -8.63, -0.04], ["Ni", 8.69, -8.66, 2.87], ["Ni", 8.69, -8.69, 5.82], ["Ni", 8.72, -5.8, -8.63], ["Ni", 8.72, -5.78, -5.79], ["Ni", 8.69, -5.78, -2.9], ["Ni", 8.71, -5.76, 0.01], ["Ni", 8.71, -5.77, 2.88], ["Ni", 8.71, -2.92, -5.79], ["Ni", 8.7, -2.9, -2.94], ["Ni", 8.69, -2.9, 0.03], ["Ni", 8.72, -2.88, 2.91], ["Ni", 8.68, -0.02, 0.02], ["Ni", 11.59, -14.48, -2.87], ["Ni", 11.6, -11.54, -5.75], ["Ni", 11.62, -11.52, -2.88], ["Ni", 11.61, -11.53, -0.03], ["Ni", 11.61, -11.56, 2.89], ["Ni", 11.6, -8.64, -5.78], ["Ni", 11.61, -8.63, -2.9], ["Ni", 11.61, -8.63, 0.01], ["Ni", 11.59, -8.65, 2.88], ["Ni", 11.59, -8.67, 5.79], ["Ni", 11.58, -5.79, -8.64], ["Ni", 11.61, -5.79, -5.78], ["Ni", 11.61, -5.78, -2.9], ["Ni", 11.6, -5.77, 0.02], ["Ni", 11.57, -5.74, 2.87], ["Ni", 11.57, -5.75, 5.79], ["Ni", 11.61, -2.92, -5.78], ["Ni", 11.63, -2.89, -2.91], ["Ni", 11.59, -2.89, 0.01], ["Ni", 11.58, -2.89, 2.91], ["Ni", 11.6, 0.0, 0.0], ["Ni", 11.57, -0.03, 2.89], ["Ni", 14.44, -14.44, -2.89], ["Ni", 14.45, -11.55, -2.88], ["Ni", 14.46, -11.54, 0.02], ["Ni", 14.46, -11.55, 2.88], ["Ni", 14.46, -8.66, -5.77], ["Ni", 14.47, -8.63, -2.88], ["Ni", 14.46, -8.64, 0.02], ["Ni", 14.47, -8.64, 2.87], ["Ni", 14.47, -8.66, 5.77], ["Ni", 14.46, -5.8, -5.76], ["Ni", 14.46, -5.76, -2.88], ["Ni", 14.45, -5.75, -0.01], ["Ni", 14.44, -5.75, 2.88], ["Ni", 14.43, -5.75, 5.76], ["Ni", 14.44, -2.9, -5.78], ["Ni", 14.47, -2.91, -2.88], ["Ni", 14.45, -2.89, 0.0], ["Ni", 14.41, -2.87, 2.87], ["Ni", 14.47, -0.01, 0.0], ["Ni", 14.45, -0.01, 2.87], ["Ta", 4.32, -7.25, 1.45], ["Ta", 4.33, -4.27, 1.44], ["Ta", 7.21, -13.01, -4.31], ["Ta", 7.27, -7.23, 4.36], ["Ta", 7.22, -4.39, -4.36], ["Ta", 7.2, -12.99, 1.42], ["Ta", 10.18, -10.07, -1.46], ["Ta", 10.15, -10.07, 4.34], ["Ta", 10.15, -1.48, -1.44], ["Ta", 15.88, -13.01, -1.42], ["Ta", 1.44, -10.1, 1.44], ["Ta", 4.32, -13.0, -7.21], ["Ta", 4.33, -7.25, -10.1]]}, "run_times": ["relaxations with the learned potential PET-MAD, and not DFT, 4 runs (212 atoms): 16 to 32 s each on 4 vCPUs (AMD EPYC, Intel Xeon).", "PBEsol test for moments, in VASP, 4 runs (212 atoms): 1,381 to 3,183 s each on 32 vCPUs (AMD EPYC, Intel Xeon).", "PBEsol relaxation, in VASP, 5 runs (212 atoms): 535 to 7,017 s each on 32 vCPUs (AMD EPYC, Intel Xeon).", "r²SCAN single point with optical matrix elements, in VASP, 6 runs (212 atoms): 2,941 to 11,615 s each on 32 vCPUs (AMD EPYC, Intel Xeon).", "PBEsol single point with optical matrix elements, in VASP, 6 runs (212 atoms): 1,692 to 7,203 s each on 32 vCPUs (AMD EPYC, Intel Xeon).", "LDA single point with optical matrix elements, in VASP, 6 runs (212 atoms): 1,559 to 8,062 s each on 32 vCPUs (AMD EPYC, Intel Xeon)."]}